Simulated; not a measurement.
{"film": "amorphous InGaZnO₄ of low density (4.75 g/cm³)", "defect": "an oxygen vacancy", "method": "Plane-wave PAW DFT in VASP 6.6.1, with the potentials In_d, Ga_d_GW, Zn, O and H, at 450 eV, in a periodic amorphous cell of about 72 metal atoms, made self-consistent at the one k-point (¼, ¼, ¼). Each run begins with a rough one in PBEsol, which in a charged cell gives a BRMIX warning, as it starts from neutral atoms. Every run is a single point at a structure that r²SCAN relaxed in our DFT code, in a cell that a learned potential had quenched. A defect's structure is a minimum from a search about one site. It needn't be the lowest there, nor its charge the stable one. The cell has one defect for about 100 O, and a uniform background cancels any charge. Its O are matched to the perfect film's by the least movement, which also names any vacant site, and a distance from the defect is from the nearest of that site and its H. r²SCAN and LAK are meta-GGAs, and HSE06 is a screened hybrid. A hyperfine coupling, as ESR or ENDOR sees it, is between the cell's one unpaired electron and a nucleus, with the atoms at rest, scalar relativity and no spin–orbit coupling. It has an isotropic (Fermi contact) part and a dipolar one, and its principal values include both. The core's polarisation is included for O, and left out for the metals. The nuclear g-factors are 5.586 for ¹H, −0.758 for ¹⁷O, 1.231 for ¹¹⁵In, 1.344 for ⁶⁹Ga and 0.350 for ⁶⁷Zn, from PySCF's table. An atom's spin is that within its own sphere, so the atoms' spins add up to less than one, and H's small sphere holds only about 37% of a neutral H atom's. The spread is the share of the atoms over which the spin lies, by the participation ratio of their spins' sizes. The pattern's standard deviation is that in field of all the ESR lines together, resolved splittings included, from the couplings of all the cell's In, Ga and H, taken as those isotopes, over all directions, at a g of 2 and in a much greater field. It isn't one line's width, and where one nucleus gives most of it, ESR may see separate lines. In, Ga and Zn count as bonded to O within 2.65, 2.35 and 2.5 Å, and to H within 2.45, 2.2 and 2.25, and H to O within 1.3.", "film's_making": "The film is modelled by 8 cubic, periodic and stoichiometric cells of 168 atoms, with no surface and no hydrogen of their own. A learned potential cooled each from a melt, at 10 K/ps from 1,900 to 700 K, in a swollen box that it then released, which left it less dense, with wider voids. r²SCAN relaxed the cells to zero pressure, though a cube keeps a shear stress of about 1 GPa, and aged them: it put a vacancy (neutral, and +2) or a proton at each O, or a hydride beside each metal atom, relaxed, undid that and relaxed again, and kept any form that was over 0.04 eV lower with no O–O or metal–metal bond. A wider search can still find lower ones. A sputtered or ALD film isn't made so, and its structure may differ.", "known_errors": "Such a form is almost never the stable one, and many sites have none. Of about 2,100, 99% lay over the mean of the two neighbouring charges in HSE06, and a neutral H atom by 1.7 to 3.2 eV. In eight small radicals in r²SCAN, each element's largest principal values were on average within 3% of those of PySCF with all electrons. In another, whose spin lies in a p orbital of O, r²SCAN's isotropic part there was 50% too large, and HSE06's 4%. At a Zn with spin in its d shell, the core's term that is left out can exceed the isotropic coupling. In six defects' cells in r²SCAN, four k-points moved the largest isotropic coupling by at most 3%, though in three the gap closed, so a larger cell, which wasn't tried, might not hold the electron so. LAK's and HSE06's values are at r²SCAN's structure, and would differ at their own. No second code has repeated a film.", "lab_check": "Against the largest principal values at ten nuclei, of interstitial Zn in ZnSe, H in CaF₂, muonium in MgO and the radicals ZnH, GaO and InO, HSE06's median miss was 5%, with eight within 30%, which passes our bars of 15% and three quarters. r²SCAN's was 5%, and LAK's 6%. But the only Ga and In among them, in GaO and InO, were 46 and 68% too small in HSE06, 30 and 44% in r²SCAN, and 10 and 12% in LAK. We found no measured coupling of a vacancy, or in a film.", "series": "Hyperfine couplings: oxygen vacancies in amorphous InGaZnO₄ of low density (4.75 g/cm³)", "cell": {"name": "cell 8, site 114, from a later search", "atoms_with_no_defect": "In24 Ga24 Zn24 O96", "side_Å": 13.98, "film's_density_g/cm³": 4.75}, "charge": "+1", "metals_about_the_vacant_site_in_the_perfect_film": "InGa2", "atoms_within_4_Å_of_the_defect_or_described_below,_by_their_numbers_in_this_cell,_xyz_in_Å": "the vacant site: 0.00 0.00 0.00; In 8: 1.54 -0.75 -0.39; Ga 27: -0.01 1.64 0.77; O 110: -0.37 -1.46 -1.26; O 93: -1.78 1.67 0.40; O 96: -0.95 -2.15 1.34; Ga 45: -1.91 -1.94 -0.41; O 109: 0.18 1.55 2.57; O 163: 2.88 0.87 -0.27; O 152: 2.11 -1.80 1.36; O 80: -3.17 -0.68 0.24; Ga 46: 0.56 -2.15 2.37; O 162: 0.96 3.16 0.22; O 103: 2.07 -2.05 -1.95; Zn 71: -3.12 0.72 1.68; Ga 39: 0.39 -2.43 -2.70; Ga 44: 2.71 2.65 0.33; Zn 58: -0.14 0.26 3.94; In 0: 4.97 1.05 -0.30; In 10: -2.48 3.53 -0.12", "electrons": "one more than O²⁻, OH⁻, H⁻ and H₂ need", "spin's_spread": {"r²SCAN": 0.051, "LAK": 0.051, "HSE06": 0.045}, "atom_with_the_most_spin_in_its_sphere": {"r²SCAN": "Ga 27", "LAK": "Ga 27", "HSE06": "Ga 27"}, "nuclei,_which_are_any_H_and_the_atoms_with_the_most_spin_or_contact_density": [{"nucleus": "⁶⁹Ga of atom 27", "neighbours": "O at 1.81, 1.81 and 1.89 Å; nearest metal Ga at 2.94 Å", "from_the_defect_Å": 1.81, "in_the_perfect_film": "O at 1.81, 1.81, 1.89 and 1.89 Å; nearest metal Ga at 3.05 Å", "moved_from_there_Å": 0.21, "spin_in_s,_p_and_d": {"r²SCAN": "0.064 0.087 0.011", "LAK": "0.065 0.085 0.010", "HSE06": "0.066 0.091 0.013"}, "isotropic_coupling_MHz": {"r²SCAN": 1219, "LAK": 1242, "HSE06": 1229}, "principal_values_MHz": {"r²SCAN": [1158, 1160, 1337], "LAK": [1177, 1180, 1369], "HSE06": [1167, 1169, 1353]}}, {"nucleus": "¹¹⁵In of atom 8", "neighbours": "O at 2.09, 2.11, 2.12 and 2.22 Å; nearest metal Ga at 3.08 Å", "from_the_defect_Å": 1.76, "in_the_perfect_film": "O at 2.02, 2.02, 2.08 and 2.09 Å; nearest metal Ga at 3.28 Å", "moved_from_there_Å": 0.37, "spin_in_s,_p_and_d": {"r²SCAN": "0.045 0.039 0.012", "LAK": "0.045 0.041 0.010", "HSE06": "0.054 0.041 0.012"}, "isotropic_coupling_MHz": {"r²SCAN": 1352, "LAK": 1259, "HSE06": 1482}, "principal_values_MHz": {"r²SCAN": [1302, 1308, 1446], "LAK": [1206, 1212, 1359], "HSE06": [1428, 1433, 1586]}}, {"nucleus": "¹⁷O of atom 163", "neighbours_(and_how_many_O_each_metal_has)": "Ga at 1.89 Å (4 O), In at 2.10 Å (5 O), In at 2.11 Å (4 O)", "from_the_defect_Å": 3.02, "in_the_perfect_film": "Ga at 1.90 Å (4 O), In at 2.02 Å (4 O), In at 2.07 Å (5 O)", "moved_from_there_Å": 0.12, "spin_in_s,_p_and_d": {"r²SCAN": "0.009 0.053 0.000", "LAK": "0.009 0.056 0.000", "HSE06": "0.010 0.053 0.000"}, "isotropic_coupling_MHz": {"r²SCAN": -80, "LAK": -82, "HSE06": -84}, "principal_values_MHz": {"r²SCAN": [-69, -70, -101], "LAK": [-71, -72, -101], "HSE06": [-74, -74, -106]}}, {"nucleus": "¹⁷O of atom 109", "neighbours_(and_how_many_O_each_metal_has)": "Ga at 1.81 Å (3 O), Zn at 1.91 Å (4 O), In at 2.08 Å (5 O)", "from_the_defect_Å": 3.01, "in_the_perfect_film": "Ga at 1.81 Å (4 O), Zn at 1.91 Å (4 O), In at 2.07 Å (5 O)", "moved_from_there_Å": 0.07, "spin_in_s,_p_and_d": {"r²SCAN": "0.004 0.050 0.000", "LAK": "0.005 0.053 0.000", "HSE06": "0.005 0.047 0.000"}, "isotropic_coupling_MHz": {"r²SCAN": -39.1, "LAK": -41.2, "HSE06": -37.8}, "principal_values_MHz": {"r²SCAN": [-28.9, -29.1, -59.4], "LAK": [-31.1, -31.5, -61.2], "HSE06": [-28.0, -28.1, -57.2]}}, {"nucleus": "¹¹⁵In of atom 0", "neighbours": "O at 2.07, 2.10, 2.11, 2.12 and 2.24 Å; nearest metal Ga at 2.84 Å", "from_the_defect_Å": 5.09, "in_the_perfect_film": "O at 2.03, 2.07, 2.10, 2.19 and 2.21 Å; nearest metal Ga at 2.85 Å", "moved_from_there_Å": 0.14, "spin_in_s,_p_and_d": {"r²SCAN": "0.007 0.005 0.001", "LAK": "0.007 0.006 0.001", "HSE06": "0.008 0.005 0.001"}, "isotropic_coupling_MHz": {"r²SCAN": 225, "LAK": 201, "HSE06": 204}, "principal_values_MHz": {"r²SCAN": [219, 219, 237], "LAK": [195, 195, 214], "HSE06": [197, 198, 217]}}, {"nucleus": "¹¹⁵In of atom 10", "neighbours": "O at 2.05, 2.06, 2.12, 2.19 and 2.32 Å; nearest metal Ga at 3.19 Å", "from_the_defect_Å": 4.32, "in_the_perfect_film": "O at 2.01, 2.05, 2.07 and 2.10 Å; nearest metal Ga at 3.15 Å", "moved_from_there_Å": 0.25, "spin_in_s,_p_and_d": {"r²SCAN": "0.004 0.002 0.001", "LAK": "0.003 0.003 0.001", "HSE06": "0.003 0.002 0.001"}, "isotropic_coupling_MHz": {"r²SCAN": 111, "LAK": 94, "HSE06": 92}, "principal_values_MHz": {"r²SCAN": [108, 108, 117], "LAK": [91, 91, 100], "HSE06": [89, 89, 98]}}], "ESR_pattern's_standard_deviation_mT": {"whole": {"r²SCAN": 149.6, "LAK": 140.6, "HSE06": 161.8}, "without_the_nucleus_that_adds_most": {"r²SCAN": 55.7, "LAK": 55.1, "HSE06": 54.7}}, "run_times": ["r²SCAN single point with spin, and hyperfine couplings, in VASP (167 atoms): 2,983 s on 16 vCPUs (AMD EPYC).", "LAK single point with spin, and hyperfine couplings, in VASP (167 atoms): 3,300 s on 16 vCPUs (AMD EPYC).", "HSE06 single point with spin, and hyperfine couplings, in VASP (167 atoms): 4,542 s on 32 vCPUs (AMD EPYC)."]}